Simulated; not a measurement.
{"formula": "LiCoO2", "space_group": "R-3m", "property": "the elastic constants, and the bulk, shear and Young's moduli", "method": {"name": "small strains, starting from the crystal as relaxed in PBE", "program": "our DFT code", "run_in": "PBE", "as_run": ["Our DFT code strained the relaxed crystal, in PBE."], "by_quantity": ["bulk modulus: PBE, Hill's mean"], "in_general": "The cell is strained slightly along each independent direction, its atoms are relaxed, and the elastic constants are read from the stresses, in the ground state's own method and magnetic order. The moduli are Hill's means for a dense polycrystal at 0 K. They say how a perfect crystal gives at first, and nothing of when it yields or breaks. Our DFT code, VASP or ABINIT gives the forces and stresses, and our own scripts fit the constants to them. Outside our DFT code they also relax the atoms, and they correct VASP's stress for its cutoff."}, "notes": ["Our DFT code strained the relaxed crystal, in PBE."], "structure": {"cell": {"a": 2.849, "c": 14.019}, "sites": [["Li", "3a", 0, 0, 0], ["Co", "3b", 0, 0, 0.5], ["O", "6c", 0, 0, 0.239]], "relaxed_in": "PBE", "starting_structure": "a measured one from the Crystallography Open Database"}, "values": {"bulk_modulus_in_GPa": 147, "shear_modulus_in_GPa": 83, "Young's_modulus_in_GPa": 210}, "notes_on_the_results": {"notes": ["Elastic constants in GPa (atoms relaxed under strains of about 1%, x along a and y in the plane of a and b): C₁₁ = 344, C₁₂ = 101, C₁₃ = 64.5, C₃₃ = 217, C₄₄ = 51.8, C₁₄ = −6.8.", "A polycrystal, by Hill's mean: bulk modulus 147 GPa, shear modulus 83.0 GPa, Young's modulus 210 GPa, Poisson's ratio 0.26."]}, "run_times": {"this_calculation": ["Our DFT code, PBE relaxation in a fixed cell for the elastic constants, 4 runs (4 atoms, 500 k-points): from 13 s (4 steps) to 16 s (5 steps) on 4 vCPUs (Intel Xeon), summing to 57 s."]}}